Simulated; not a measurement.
{"formula": "SrCePd2Sn4", "space_group": "Amm2", "property": "orbital make-up of the electronic states", "method": {"name": "r²SCAN, with Löwdin's projections of the states", "program": "our DFT code", "known_error": "In our tests on 61 crystals, our DFT code and VASP agreed within 0.05 eV on a centre and 1 point on a share nine times in ten, but another choice of orbitals often changes a share by 10 to 60% of itself, and typically moves a centre by 0.1 eV, or by 0.3 for an early metal's d and 0.7 for a metal's p."}, "notes": ["Our DFT code projects the states on free atoms' orbitals, made orthogonal by Löwdin's method, and our own script averages over energy, so counts and shares are approximate.", "A shell's centre is the mean energy of the middle 80% of its filled states, over all its element's atoms, and its marks are the means around their 10% and 90% points. Its count includes its share of the bonds, so a formally empty shell has one too.", "Energies are from the Fermi level, and states are counted down to −12 eV, or −17 for Ce 5d, Sn 5s and Sn 5p. A shell may have gaps between its marks, so its centre is a mean and needn't be a level. Weight in a distant band can pull a mark far out, and the centre too.", "Densities of states are of both spins, and are converged to about 5%, except beside narrow peaks and in dips. Those at the Fermi level are averaged over about 0.1 eV, so beside a steep edge they take in its tail.", "The rest of the states lies in shells that aren't named, such as most elements' outer s, or in no orbital, as between the atoms. Most metals' empty p shells aren't projected on, so their neighbours' counts and shares take in part of that weight.", "The empty d shell of Sr is projected on for the shares, and not for the counts.", "The d shells of Sr and Ce are wide enough to take in part of the neighbours' states, so their weight in the filled states and at the Fermi level can be too high.", "These states are calculated without spin–orbit coupling, which would split Ce 4f and Sn 5p.", "The remaining notes are on the crystal's structure and ground state.", "r²SCAN leaves the 4f electron of trivalent Ce at the Fermi level, which can make an insulator a metal. A partly filled 4f shell has several states in r²SCAN, and a calculation can end in one that is up to 0.1 eV per atom above the lowest.", "r²SCAN can give a metal moments that are too large, or that the real one lacks, and can choose the wrong order."], "caution": "The crystal's structure or ground state is in some doubt; see the notes after the results.", "structure": {"cell": {"a": 4.58, "b": 4.578, "c": 19.551}, "sites": [["Sr", "2a", 0, 0, 0], ["Ce", "2b", 0.5, 0, 0.2209], ["Pd", "2a", 0, 0, 0.7828], ["Pd", "2b", 0.5, 0, 0.4305], ["Sn", "2a", 0, 0, 0.3577], ["Sn", "2a", 0, 0, 0.6509], ["Sn", "2b", 0.5, 0, 0.5663], ["Sn", "2b", 0.5, 0, 0.8565]], "relaxed_in": "r²SCAN", "starting_structure": "a calculated one from the Open Quantum Materials Database"}, "values": {"filled_shells": {"Ce 5d": {"electrons_per_atom": 2.0, "centre_eV": -2.18, "lower_mark_eV": -6.9, "upper_mark_eV": -0.4}, "Ce 4f": {"electrons_per_atom": 1.2, "centre_eV": -0.62, "lower_mark_eV": -1.3, "upper_mark_eV": -0.3}, "Pd 4d": {"electrons_per_atom": 9.4, "centre_eV": -3.52, "lower_mark_eV": -4.8, "upper_mark_eV": -2.1}, "Sn 5s": {"electrons_per_atom": 1.4, "centre_eV": -7.63, "lower_mark_eV": -9.6, "upper_mark_eV": -2.8}, "Sn 5p": {"electrons_per_atom": 2.9, "centre_eV": -2.76, "lower_mark_eV": -6.3, "upper_mark_eV": -0.6}}, "states_at_the_fermi_level_per_eV_per_atom": 0.38, "mean_states_per_eV_per_atom_in_ranges_from_the_fermi_level": {"−1.5 to 0 eV": 0.61, "−0.3 to 0 eV": 0.4, "0 to 0.3 eV": 0.49, "0 to 1.5 eV": 1.25}, "shares_at_the_fermi_level_percent": {"Sn 5p": 36, "Ce 5d": 17, "Ce 4f": 14, "Pd 4d": 13, "Sr 4d": 8, "Sn 5s": 6, "the rest": 5}, "states_at_the_fermi_level_per_eV_per_atom_of_its_element": {"Sr 4d": 0.25, "Ce 5d": 0.53, "Ce 4f": 0.44, "Pd 4d": 0.2, "Sn 5s": 0.049, "Sn 5p": 0.28}}, "ground_state": {"method": "r²SCAN", "program": "our DFT code", "energy_above_hull_meV_per_atom": 5, "magnetic_order": "antiferromagnetic", "kind_of_order_is_decided_in_this_method": false}, "notes_on_the_results": {"notes": ["Within 1.5 eV of the Fermi level the density of states, per eV and atom and averaged over about 0.1 eV, is highest (3.10) at +1.35 eV. It stays above half of that from +1.07 to +1.48 eV. Within 1.5 eV of the Fermi level it is lowest (0.36) at +0.80 eV.", "The remaining notes are on the crystal's structure and ground state.", "The magnetic order is undecided, since the lowest states are too close to rank with confidence."]}, "run_times": {"this_property": ["Our DFT code, r²SCAN single point with density of states, 2 runs (16 atoms, 144 k-points, 847-point k-mesh for the density of states, spin-polarised): 9.0 to 9.8 min each on 16 vCPUs (AMD EPYC).", "Of these, the runs added for the analysis of the shells (methods run: r²SCAN) used 2.6 vCPU-hours.", "Of these, the runs added for the analysis of the Fermi level (methods run: r²SCAN) used 2.4 vCPU-hours.", "A calculation may also rest on runs that weren't added for it."]}}